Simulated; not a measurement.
{"formula": "IrZn3", "space_group": "Pmmn", "property": "relaxed structure and formation energy", "method": {"name": "r²SCAN", "program": "our DFT code", "known_error": "On alloys and other crystals with few anions or none in our tests, it missed measured formation enthalpies by 0.05 eV per atom and volumes by 1.5% on average. Its competing phases and elements may have used any of our builds. Put on one zero, their energies agreed within 0.13 meV per atom in nine of ten, but about one magnetic run in fifty ended in another state."}, "notes": ["A learned potential took the relaxation's first steps, and DFT finished it. No distortion of lower symmetry was looked for, except any that an order of spins or orbitals brings, so the crystal may be unstable against one.", "The values with spin–orbit coupling rest on a further run, with no atom moved. All the others leave it out. In our tests on six compounds, our DFT code and VASP differed by 0.01 eV per atom on average in the coupling's effect on the formation energy.", "The hull is built from a list of measured and predicted phases of these elements, in the same method. Most of those were relaxed by a learned potential and then loosely by DFT, which in a few left the potential's cell as it was.", "In our tests the cohesive energies of 22 transition metals missed by 0.4 eV per atom on average, and a compound carries its elements' errors in proportion.", "The states at the Fermi level are averaged over about 0.1 eV.", "A label such as Zn1 counts that element's sites, in the structure's order.", "The formation energy is relative to fcc Ir and hcp Zn."], "caution": "Some of these results are doubtful; see the notes after them.", "structure": {"origin_choice": 2, "cell": {"a": 4.285, "b": 5.287, "c": 4.827}, "sites": [["Ir", "2a", 0.25, 0.25, 0.1723], ["Zn", "2b", 0.25, 0.75, 0.138], ["Zn", "4e", 0.25, 0.0061, 0.6605]], "relaxed_in": "r²SCAN", "before_relaxation": {"source": "a calculated one from the Open Quantum Materials Database", "space_group": "Pmmn", "origin_choice": 2, "cell": {"a": 4.334, "b": 5.34, "c": 4.877}, "sites": [["Ir", "2a", 0.25, 0.25, 0.1733], ["Zn", "2b", 0.25, 0.75, 0.1368], ["Zn", "4e", 0.25, 0.0059, 0.6605]]}}, "values": {"formation_energy_eV_per_atom": -0.267, "energy_above_hull_meV_per_atom": 9, "cohesive_energy_eV_per_atom": 3.15, "band_gap_eV": 0.0, "states_at_fermi_level_per_eV_per_atom": 0.33, "unenhanced_sommerfeld_coefficient_mJ_per_K2_per_mol_of_atoms": 0.78, "density_g_per_cm3": 11.79, "volume_Å3_per_atom": 13.67, "magnetic_order": "none", "formation_energy_with_spin_orbit_eV_per_atom": -0.254, "band_gap_with_spin_orbit_eV": 0.0, "states_at_fermi_level_with_spin_orbit_per_eV_per_atom": 0.35, "dimensions_of_bonding": 3, "is_polar": false, "nearest_neighbours_Å": {"Zn–Zn": 2.58, "Ir–Zn": 2.61}, "neighbours": {"Ir": "12 Zn at 2.61 to 2.79 Å [anticuboctahedron]", "Zn1": "4 Ir (2 at 2.61 and 2 at 2.65 Å) and 8 Zn (2 at 2.67, 4 at 2.68 and 2 at 2.86 Å) [anticuboctahedron]", "Zn2": "8 Zn at 2.58 to 2.86 Å and 4 Ir (2 at 2.66, 1 at 2.69 and 1 at 2.79 Å) [anticuboctahedron]"}, "shortest_distances_of_other_pairs_Å": {"Ir–Ir": 3.79}, "lowest_mixture_of_other_formulas": [{"formula": "Ir3Zn10", "space_group": "Cm", "share_of_atoms": 0.75, "formation_energy_eV_per_atom": -0.266, "structure_is_by_analogy": true}, {"formula": "Ir4Zn9", "space_group": "I4/mmm", "share_of_atoms": 0.25, "formation_energy_eV_per_atom": -0.305, "structure_is_from": "our own calculations"}], "energy_above_that_mixture_meV_per_atom": 9}, "notes_on_the_results": {"notes": ["Another structure of this formula, one from the Materials Project in space group I4/mmm, lies 4 meV per atom above the crystal, which counts as a tie, and has nearly the same volume.", "The relaxed crystal is itself among the listed phases, one from OQMD.", "No lower state came from starting with parallel or opposed spins."]}, "run_times": {"relaxation_and_ground_state": ["The learned potential PET-MAD, first guess at the structure, which DFT may not use (8 atoms): 14 s on 4 vCPUs (AMD EPYC).", "Our DFT code, r²SCAN single point, 9 runs (8 atoms): from 8 s (300 k-points, light settings) to 20 s (300 k-points, spin-polarised, light settings) on 4 vCPUs (AMD EPYC), summing to 2.0 min.", "Our DFT code, r²SCAN single point, 4 runs (16 atoms, spin-polarised, light settings): from 8 s (150 k-points) to 10 s (192 k-points) on 16 vCPUs (AMD EPYC), summing to 36 s.", "Our DFT code, r²SCAN relaxation, 2 runs (8 atoms): 10 s (336 k-points, 6 steps) and 12 s (784 k-points, 5 steps) on 16 vCPUs (AMD EPYC).", "Our DFT code, r²SCAN single point with band energies (8 atoms, 420 k-points, bands at 330 k-points): 9 s on 16 vCPUs (AMD EPYC).", "Our DFT code, r²SCAN single point with density of states (8 atoms, 216 k-points, 1,728-point k-mesh for the density of states): 10 s on 16 vCPUs (AMD EPYC).", "Our DFT code, r²SCAN+SOC single point with density of states (8 atoms, 216 k-points, 1,728-point k-mesh for the density of states): 23 s on 16 vCPUs (AMD EPYC).", "Together these used 36 vCPU-minutes."]}}